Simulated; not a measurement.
{"reaction": "W(O)HBr3 → WOBr2 + HBr", "what": "Reductive elimination of H–Br from tribromohydridooxotungsten, in the gas", "about": "Each species is calculated as one uncharged molecule in vacuum, in its lowest form found, whatever its form in a real solid, liquid or vapour. Molecules are chosen to fill series, and some have never been made.", "series": ["Reductive elimination of H–X from W(O)HX3, in the gas"], "method": {"program": "The DFT code, in Gaussian basis sets, with all electrons and scalar relativity (X2C).", "structures": "Shapes, conformers and spins were searched with the learned potential OrbMol-v2. The lowest few of each spin were then relaxed in PBE0-D3(BJ), which also gave the harmonic vibrations. That used x2c-TZVPPall on C and H, and the energies' basis on other atoms.", "energies": "Single points on those structures, each with a search for lower electronic states, in x2c-TZVPPall (quadruple zeta from K on) with added diffuse functions, and with no counterpoise correction. Open shells are unrestricted, and so is a singlet where that lowers it. Each species has the spin that is lowest in ωB97M-V, which is the main method. ωB97M(2) is a double hybrid. Its second-order term can fail badly for a partly filled d shell, above all in the first row.", "CCSD(T)": "On restricted Hartree–Fock orbitals, in x2c-TZVPPall, plus MP2's change on going to x2c-QZVPPall with added diffuse functions. Hf to Hg instead have cc-pwCVTZ-PP and cc-pwCVQZ-PP, with core potentials. The valence is correlated, with any shells just under it, and the rest is frozen. It isn't extrapolated to a complete basis.", "thermal_terms": "An ideal gas at 1 bar, of rigid rotors with PBE0-D3(BJ)'s unscaled harmonic vibrations. The entropy of modes under about 100 cm⁻¹ is damped by Grimme's formula. Only one conformer counts, so entropies and free energies of floppy molecules are rough. All the methods share these terms, and the spin–orbit shift.", "charges_and_bond_orders": "Intrinsic charges and spin populations come from the DFT code's own form of intrinsic atomic orbitals, and bond orders are Wiberg–Mayer indices in similar orbitals.", "spin_orbit_coupling": "Its shift is that of self-consistent two-component PBE0, in a triple-zeta basis with spin–orbit core potentials on heavy atoms. A light degenerate radical has its first-order lowering instead, and a free F, Cl or Br atom has its hydride's shift plus that lowering (an atom's from the DFT code's built-in PBE atom)."}, "check_against_measurements": "This reaction counts as unchecked, as the check had too few cases like it. On 16 measured enthalpies of reductive elimination (of H2, CH4, SiH4 or a halogen, mostly from groups 13 and 14), ωB97M-V is off by a mean of 11 kJ/mol (3.7%), and passes the marks that were set beforehand.", "check_of_the_search": "Of 139 random reactions that were searched again, with 2.5 times the effort and other random starts, 0 of 263 species and 2 of 32 saddles came out over 4 kJ/mol lower. The largest fall in a barrier was 41 kJ/mol (13%). The reaction enthalpies moved by a mean of 0.1 kJ/mol (0.04%). That leaves out 1 whose repeat hadn't ended.", "doubts": ["Some of these results are doubtful; see the notes after them."], "products_less_reactants": {"enthalpy_at_298_K_kJ_per_mol": {"ωB97M-V": 138.4, "PBE0-D3(BJ)": 160.9, "r²SCAN-D4": 181.4, "ωB97M(2)": 165.2, "CCSD(T)": 155.0}, "agreement": "The 5 values agree on its sign. They span 43 kJ/mol, or 31% of ωB97M-V's.", "its_parts_kJ_per_mol": {"ωB97M-V electronic energy": 147.8, "spin–orbit shift": -3.4, "PBE0-D3(BJ) zero-point energy": -9.5, "heating to 298 K": 3.6}, "PBE0-D3(BJ)_entropy_at_298_K_J_per_mol_K": 161, "ωB97M-V_Gibbs_energy_at_1_bar_kJ_per_mol": {"298 K": 90, "500 K": 57, "700 K": 25}, "D3(BJ)_dispersion's_part_of_PBE0's_value_kJ_per_mol": 11.9}, "barrier": {"path": "One step, in the reactant's spin, in which a hydrogen moves from the centre to the ligand, which leaves. No other mechanism was searched, and one may be faster. No saddle in the product's spin was searched, nor the crossing to it, so the real rate may be higher or lower by powers of ten.", "no_result": "In 48 tries the learned potential OrbMol-v2 found no saddle point that joins these reactants and products. That doesn't show that there is none."}, "species": [{"species": "W(O)HBr3", "name": "tribromohydridooxotungsten", "formula": "HBr3OW", "spin": "singlet", "starts_relaxed": {"by the learned potential": 16, "by DFT, until clearly higher": 3}, "in_PBE0-D3(BJ)": {"bonds_to_the_centre": [{"ligand": "O", "count": 1, "distances_Å": {"W–O": 1.667}, "bond_order": 1.96, "relaxed_force_constant_N_per_m": 992, "ligand's_intrinsic_charge_e": -0.44}, {"ligand": "H", "count": 1, "distances_Å": {"W–H": 1.685}, "bond_order": 0.75, "relaxed_force_constant_N_per_m": 249, "ligand's_intrinsic_charge_e": -0.15}, {"ligand": "Br", "count": 2, "distances_Å": {"W–Br": 2.416}, "bond_order": 0.96, "relaxed_force_constant_N_per_m": 208, "ligand's_intrinsic_charge_e": -0.22}, {"ligand": "Br", "count": 1, "distances_Å": {"W–Br": 2.428}, "bond_order": 0.89, "relaxed_force_constant_N_per_m": 209, "ligand's_intrinsic_charge_e": -0.28}], "angles_degrees": {"Br–W–Br": [95, 145], "Br–W–H": [75, 138], "Br–W–O": [103, 116], "H–W–O": [106]}, "centre's_charge_e": {"intrinsic": 1.31, "Bader": 2.32}, "dipole_moment_D": 0.91, "highest_filled_level_eV": -8.15, "orbital_gap_eV": 3.8, "zero_point_energy_kJ_per_mol": 37.1, "entropy_at_298_K_J_per_mol_K": 400, "strongest_harmonic_infrared_bands_[cm⁻¹,km/mol]": [[237, 20], [276, 104], [928, 30], [1085, 102], [2084, 42]], "atoms_Å": "W 0.000 0.000 0.000; O -0.783 -1.082 -0.997; H 1.638 -0.380 -0.114; Br 0.904 1.602 -1.567; Br -1.404 1.605 1.161; Br 0.469 -1.330 1.962"}}, {"species": "WOBr2", "name": "dibromooxotungsten", "formula": "Br2OW", "spin": "triplet", "⟨S²⟩_in_ωB97M-V": 2.013, "spins_tried": ["singlet", "triplet"], "electronic_energies_of_other_low_spins_over_this_one_kJ_per_mol": {"broken-symmetry singlet (a mixture of spins, with ⟨S²⟩ = 0.64 in ωB97M-V)": {"ωB97M-V": 9.1, "PBE0-D3(BJ)": 17.2, "r²SCAN-D4": 5.0, "ωB97M(2)": 8.5}}, "starts_relaxed": {"by the learned potential": 34, "by DFT, until clearly higher": 10}, "in_PBE0-D3(BJ)": {"bonds_to_the_centre": [{"ligand": "O", "count": 1, "distances_Å": {"W–O": 1.668}, "bond_order": 2.04, "relaxed_force_constant_N_per_m": 973, "ligand's_intrinsic_charge_e": -0.48}, {"ligand": "Br", "count": 2, "distances_Å": {"W–Br": 2.406}, "bond_order": 0.91, "relaxed_force_constant_N_per_m": 238, "ligand's_intrinsic_charge_e": -0.35}], "angles_degrees": {"Br–W–Br": [123], "Br–W–O": [118]}, "centre's_charge_e": {"intrinsic": 1.17, "Bader": 1.87}, "centre's_intrinsic_spin_population": 2.04, "dipole_moment_D": 0.86, "highest_filled_level_eV": -6.78, "orbital_gap_eV": 3.44, "zero_point_energy_kJ_per_mol": 11.7, "entropy_at_298_K_J_per_mol_K": 363, "strongest_harmonic_infrared_bands_[cm⁻¹,km/mol]": [[174, 1], [255, 6], [298, 64], [1071, 150]], "atoms_Å": "W 0.000 0.000 0.000; O 0.651 -0.983 -1.180; Br 0.177 2.384 -0.272; Br -1.069 -1.036 1.891"}}, {"species": "HBr", "name": "hydrogen bromide", "formula": "HBr", "smiles": "Br", "spin": "singlet"}], "notes_on_the_results": {"doubts": ["In ωB97M-V the broken-symmetry singlet (a mixture of spins, with ⟨S²⟩ = 0.64 in ωB97M-V) of WOBr2 is only 9 kJ/mol higher, which is too little to be sure of its spin."]}, "run_times": ["search over shapes, conformers and spins, with the learned potential OrbMol-v2, 3 runs (2 to 6 atoms): 10 to 17 s each on 4 vCPUs (AMD EPYC).", "PBE0-D3(BJ) relaxations and vibrations, in the DFT code (6 atoms): 568 s on 8 vCPUs (AMD EPYC).", "single points in four functionals, with PBE0's charges and bond orders, in the DFT code (6 atoms): 84 s on 8 vCPUs (AMD EPYC).", "PBE0-D3(BJ) relaxations and vibrations, in the DFT code, 2 runs (2 to 4 atoms): 6 to 3,064 s each on 4 vCPUs (AMD EPYC).", "single points in four functionals, with PBE0's charges and bond orders, in the DFT code, 3 runs (2 to 4 atoms): 10 to 232 s each on 4 vCPUs (AMD EPYC).", "PBE0 single points without and with spin–orbit coupling, in the DFT code, 3 runs (2 to 6 atoms): 3 to 61 s each on 4 vCPUs (AMD EPYC).", "CCSD(T) in a triple-zeta basis, and MP2 in a quadruple-zeta one, in the DFT code, 2 runs (4 to 6 atoms): 110 to 156 s each on 16 vCPUs (AMD EPYC).", "CCSD(T) in a triple-zeta basis, and MP2 in a quadruple-zeta one, in the DFT code (2 atoms): 3 s on 4 vCPUs (AMD EPYC).", "search for the saddle point, with the learned potential OrbMol-v2 (6 atoms): 100 s on 4 vCPUs (AMD EPYC)."]}